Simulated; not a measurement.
{"formula": "Y8CAs3Se4", "space_group": "R-3m", "property": "relaxed structure and formation energy", "method": {"name": "r²SCAN", "program": "dft", "known_error": "On compounds other than oxides and halides in our tests, it missed measured formation enthalpies by 0.06 eV per atom and volumes by 1.6% on average. Its competing phases and elements may have used any of our builds. Put on one zero, their energies agreed within 0.13 meV per atom in nine of ten, but about one magnetic run in fifty ended in another state."}, "notes": ["A learned potential took the relaxation's first steps, and DFT finished it. No distortion of lower symmetry was looked for, except any that an order of spins or orbitals brings, so the crystal may be unstable against one.", "The hull is built from a list of measured and predicted phases of these elements, in the same method. Most of those were relaxed by a learned potential and then loosely by DFT, which in a few left the potential's cell as it was.", "In our tests the cohesive energies of 22 transition metals missed by 0.4 eV per atom on average, and a compound carries its elements' errors in proportion.", "The states at the Fermi level are averaged over about 0.1 eV.", "A label such as Y1 counts that element's sites, in the structure's order.", "Our list of phases has no other structure of this formula, so none was compared."], "values": {"formation_energy_eV_per_atom": -1.822, "energy_above_hull_meV_per_atom": 24, "cohesive_energy_eV_per_atom": 5.53, "band_gap_eV": 0.0, "states_at_fermi_level_per_eV_per_atom": 0.32, "unenhanced_sommerfeld_coefficient_mJ_per_K2_per_mol_of_atoms": 0.76, "density_g_per_cm3": 5.61, "volume_Å3_per_atom": 23.39, "magnetic_order": "none", "dimensions_of_bonding": 3, "is_polar": false, "nearest_neighbours_Å": {"Y–C": 2.61, "Y–As": 2.82, "Y–Se": 2.91}, "neighbours": {"Y1": "3 As at 2.82 Å and 3 Se at 2.91 Å [YAs₃Se₃ octahedron]", "Y2": "1 C at 2.61 Å, 2 As at 2.83 Å, 3 Se (2 at 2.91 and 1 at 3.11 Å) and 4 Y (2 at 3.66 and 2 at 3.73 Å) [YCAs₂Se₃ octahedron, angles 84 to 95°]", "C": "6 Y at 2.61 Å", "As": "6 Y (2 at 2.82 and 4 at 2.83 Å)", "Se1": "6 Y at 3.11 Å", "Se2": "6 Y at 2.91 Å"}, "lowest_mixture_of_other_formulas": [{"formula": "Y3As2Se", "space_group": "Immm", "share_of_atoms": 0.375, "formation_energy_eV_per_atom": -1.952, "structure_is_from": "OQMD"}, {"formula": "Y3CSe2", "space_group": "Fddd", "share_of_atoms": 0.375, "formation_energy_eV_per_atom": -1.649, "structure_is_by_analogy": true}, {"formula": "Y2AsSe", "space_group": "R-3m", "share_of_atoms": 0.25, "formation_energy_eV_per_atom": -1.984, "structure_is_by_analogy": true}], "energy_above_that_mixture_meV_per_atom": 24}, "structure": {"cell": {"a": 8.06, "c": 19.958}, "sites": [["Y", "6c", 0, 0, 0.2538], ["Y", "18h", 0.1544, 0.8456, 0.0741], ["C", "3a", 0, 0, 0], ["As", "9e", 0.5, 0, 0], ["Se", "3b", 0, 0, 0.5], ["Se", "9d", 0.5, 0, 0.5]], "relaxed_in": "r²SCAN", "before_relaxation": {"source": "a calculated one from the Alexandria database", "space_group": "R-3m", "cell": {"a": 8.085, "c": 20.036}, "sites": [["Y", "6c", 0, 0, 0.2538], ["Y", "18h", 0.1539, 0.8461, 0.0739], ["C", "3a", 0, 0, 0], ["As", "9e", 0.5, 0, 0], ["Se", "3b", 0, 0, 0.5], ["Se", "9d", 0.5, 0, 0.5]]}}, "notes_on_the_results": {"notes": ["Through its 3 As and 3 Se, Y1 shares edges with 12 Y, and corners with 6 Y (Y–As/Se–Y 180°). Through its 1 C, 2 As and 3 Se, Y2 shares edges with 12 Y, and corners with 6 Y (Y–C/As/Se–Y 180°).", "The formation energy is relative to hcp Y (ferromagnetic in r²SCAN, unlike the real metal; the moments lower that metal by about 40 meV per Y atom), graphite, black As (not its usual form) and trigonal Se.", "No lower state came from starting with parallel spins."]}, "run_times": {"relaxation_and_ground_state": ["The learned potential PET-MAD, first guess at the structure, which DFT may not use (16 atoms): 9 s on 4 vCPUs (AMD EPYC).", "r²SCAN single point, 2 runs (16 atoms): 24 s (108 k-points, light settings) and 29 s (3×3×3 k-mesh, spin-polarised) on 4 vCPUs (Intel Xeon).", "r²SCAN single point, 3 runs (16 atoms): from 9 s (108 k-points, spin-polarised, light settings) to 68 s (700 k-points) on 16 vCPUs, summing to 89 s.", "r²SCAN relaxation (16 atoms, 5×5×5 k-mesh, 4 steps): 17 s on 16 vCPUs (Intel Xeon).", "r²SCAN single point with band energies (16 atoms, 5×5×5 k-mesh, bands at 65 k-points): 12 s on 16 vCPUs (AMD EPYC).", "Together these used 36 vCPU-minutes."]}}